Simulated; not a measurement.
{"formula": "Ba2InO3F", "space_group": "P4/nmm", "property": "relaxed structure and formation energy", "method": {"name": "r²SCAN", "program": "dft", "known_error": "On oxides and halides in our tests, it missed measured formation enthalpies by 0.07 eV per atom and volumes by 1% on average. Its competing phases and elements may have used any of our builds. Put on one zero, their energies agreed within 0.13 meV per atom in nine of ten, but about one magnetic run in fifty ended in another state."}, "notes": ["A learned potential took the relaxation's first steps, and DFT finished it. No distortion of lower symmetry was looked for, except any that an order of spins or orbitals brings, so the crystal may be unstable against one.", "The hull is built from a list of measured and predicted phases of these elements, in the same method. Most of those were relaxed by a learned potential and then loosely by DFT, which in a few left the potential's cell as it was.", "A label such as Ba1 counts that element's sites, in the structure's order.", "The formation energy is relative to bcc Ba, tetragonal In, O₂ molecules and F₂ molecules.", "Our list of phases has no other structure of this formula, so none was compared.", "The gap in r²SCAN is typically 20 to 30% too narrow, by our tests."], "structure": {"origin_choice": 2, "cell": {"a": 4.178, "c": 13.923}, "sites": [["Ba", "2c", 0.25, 0.25, 0.1021], ["Ba", "2c", 0.25, 0.25, 0.3801], ["In", "2c", 0.25, 0.25, 0.7663], ["O", "2c", 0.25, 0.25, 0.9179], ["O", "4f", 0.75, 0.25, 0.2591], ["F", "2c", 0.25, 0.25, 0.5743]], "relaxed_in": "r²SCAN", "before_relaxation": {"source": "a calculated one from the Materials Project", "space_group": "P4/nmm", "origin_choice": 2, "cell": {"a": 4.229, "c": 14.177}, "sites": [["Ba", "2c", 0.25, 0.25, 0.102], ["Ba", "2c", 0.25, 0.25, 0.3795], ["In", "2c", 0.25, 0.25, 0.768], ["O", "2c", 0.25, 0.25, 0.9186], ["O", "4f", 0.75, 0.25, 0.2584], ["F", "2c", 0.25, 0.25, 0.5722]]}}, "values": {"formation_energy_eV_per_atom": -2.812, "energy_above_hull_meV_per_atom": 0, "cohesive_energy_eV_per_atom": 5.08, "band_gap_eV": 2.83, "gap_is_direct": false, "least_direct_gap_eV": 3.51, "density_g_per_cm3": 6.24, "volume_Å3_per_atom": 17.36, "magnetic_order": "none", "dimensions_of_bonding": 3, "is_polar": false, "nearest_neighbours_Å": {"In–O": 2.11, "Ba–O": 2.56, "In–F": 2.67}, "neighbours": {"Ba1": "9 O (1 at 2.56, 4 at 2.97 and 4 at 3.02 Å)", "Ba2": "4 O at 2.68 Å and 5 F (1 at 2.70 and 4 at 3.02 Å)", "In": "5 O (1 at 2.11 and 4 at 2.12 Å) and 1 F at 2.67 Å [InO₅ square pyramid]", "O1": "1 In at 2.11 Å and 5 Ba (1 at 2.56 and 4 at 2.97 Å)", "O2": "2 In at 2.12 Å (161° apart) and 4 Ba (2 at 2.68 and 2 at 3.02 Å)", "F": "1 In at 2.67 Å and 5 Ba (1 at 2.70 and 4 at 3.02 Å)"}, "shortest_distances_of_other_pairs_Å": {"Ba–In": 3.48, "Ba–Ba": 3.87}, "lowest_mixture_of_other_formulas": [{"formula": "Ba3In2O6", "space_group": "I4/mmm", "share_of_atoms": 0.786, "formation_energy_eV_per_atom": -2.413, "structure_is_from": "the Materials Project"}, {"formula": "BaF2", "space_group": "Fm-3m", "share_of_atoms": 0.214, "formation_energy_eV_per_atom": -4.183, "structure_is_from": "the Materials Project"}], "energy_above_that_mixture_meV_per_atom": -20}, "measured": ["Measured: band gap 4.28 eV (powder, diffuse reflectance)."], "notes_on_the_results": {"notes": ["Through its 9 O, Ba1 shares faces with 5 Ba and 4 In, edges with 4 Ba, and corners with 8 Ba and 1 In. Through its 4 O and 5 F, Ba2 shares faces with 5 Ba and 4 In, edges with 4 Ba, and corners with 8 Ba and 1 In. Through its 5 O and 1 F, In shares faces with 8 Ba, and corners with 2 Ba and 4 In (In–O–In 161°).", "The relaxed crystal is itself among the listed phases, one from the Materials Project, and the Materials Project or the COD lists a sample in its space group.", "No moments survive from a start with parallel spins.", "The band gap is indirect, from A to Γ. The least direct gap lies at Γ."]}, "run_times": {"relaxation_and_ground_state": ["r²SCAN single point, 2 runs (14 atoms): 12 s (36 k-points, spin-polarised) and 17 s (243 k-points) on 4 vCPUs (AMD EPYC).", "r²SCAN relaxation (14 atoms, 36 k-points, 5 steps): 12 s on 4 vCPUs (AMD EPYC).", "r²SCAN single point with band energies, 2 runs (14 atoms, 36 k-points): 11 s (bands at 11 k-points) and 13 s (bands at 43 k-points) on 4 vCPUs (AMD EPYC).", "Together these used 4.3 vCPU-minutes."]}}